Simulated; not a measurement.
{"formula": "NiOBr", "space_group": "P4/nmm", "property": "optical response and colour of a metal", "method": {"name": "r²SCAN+U+rVV10 (U = 2.4 eV on Ni)", "program": "dft", "known_error": "In our tests on 21 metals, its reflectance near 633 nm missed the measured one by 4 percentage points in the median, but by 19 to 28 in copper, TiN and AuAl₂, and in an earlier test by 38 in VN."}, "notes": ["The spectrum is that of independent particles, without local fields or spin–orbit coupling. The free electrons' damping isn't calculated, but taken as 0.1 eV. The transitions between bands are smeared by 0.1 eV, and their lifetimes, which would smooth peaks and dips, are left out.", "These are the figures of the magnetic order that is given, and can change much with that order. The plasma energy and colour can be far off if the moments are false. Local fields would change ε most for light polarised perpendicular to its layers.", "The lowest plasmon is taken as the first energy at which ε₁ rises through zero with an ε₂ under 2, or under 5 if that zero is sharp. The strongest peak of energy loss can lie far higher.", "The remaining notes are on the crystal's structure and ground state.", "r²SCAN+U+rVV10 can choose the wrong magnetic order, or give one to a crystal that really has none."], "caution": "The crystal's structure or ground state is in some doubt; see the notes after the results.", "structure": {"origin_choice": 2, "cell": {"a": 2.883, "c": 10.805}, "sites": [["Ni", "2c", 0.25, 0.25, 0.1012], ["O", "2c", 0.25, 0.25, 0.9102], ["Br", "2c", 0.25, 0.25, 0.3457]], "relaxed_in": "r²SCAN+U+rVV10 (U = 2.4 eV on Ni)", "starting_structure": "a calculated one from the Alexandria database"}, "values": {"unscreened_plasma_energy_of_free_electrons_eV": 6.09, "least_unscreened_plasma_energy_over_polarisations_eV": 0.06, "polarisation_of_plasmon_and_onset": "across c", "lowest_plasmon_eV": 3.56, "interband_onset_eV": null, "width_of_clear_window_above_plasmon_eV": 0.16, "reflectance_percent": {"450 nm": 66, "550 nm": 68, "633 nm": 69, "650 nm": 69}, "permittivity_at_633_nm": {"ε1": -6.5, "ε2": 0.76}, "interband_ε2": {"0.5 eV": 4.7, "0.75 eV": 5.3, "1 eV": 4.6, "1.25 eV": 0.57, "1.5 eV": 0.29, "2 eV": 0.28, "3 eV": 0.28, "5 eV": 0.92}, "plasmonic_quality_−ε1/ε2_at_633_nm": 8.5, "colour_CIELAB": {"L*": 86, "a*": 0, "b*": 2, "C*": 2}, "sunlight_absorbed_by_an_opaque_piece_percent": 33, "daylight_through_a_10_nm_film_percent": 68, "width_of_hyperbolic_range_eV": 3.17, "absorption_of_a_small_sphere_in_water_um2_per_um3": {"400 to 700 nm": 71, "700 to 1350 nm": 0.65}, "mean_interband_ε2_from_800_to_2500_nm": 3.0}, "ground_state": {"method": "r²SCAN+U+rVV10", "program": "dft", "energy_above_hull_meV_per_atom": 165, "magnetic_order": "antiferromagnetic", "kind_of_order_is_decided_in_this_method": false}, "notes_on_the_results": {"notes": ["A reflectance is a flat surface's at normal incidence, and the colour is that of its mirror reflection in daylight. They and ε are means over polarisations. The film is free-standing, and the sunlight is AM1.5G. The sphere is far smaller than the wavelength, and a value for a range is a mean over photon energy.", "The crystal is so anisotropic that the film is calculated from the whole tensor of ε, and not from its mean. The film's value is the daylight that passes through flat grains which are much wider than the wavelength, averaged over all their orientations, for unpolarised light that falls face on. A single crystal 10 nm thick would pass 40 to 81%, depending on its orientation. A film whose grains are far smaller than its thickness would pass 63%, by Bruggeman's effective medium. We haven't tested either model of the grains against a measured film, and grains of a size between them can give a value outside both.", "The free electrons' plasma energy is 6.09 eV (7.5 across c and 0.1 along c). The plasmon is given for light polarised across c, where the crystal conducts best. With the transitions between bands, the lowest plasmon lies at 3.56 eV, where that polarisation's ε₁ rises through zero and ε₂, with the free electrons' part, is 0.36. By axis, the lowest plasmons are: 3.56 eV across c and none under 8 eV along c.", "Up to 8 eV, the mean ε₂ of the transitions between bands has local peaks of 6.6 at 0.8 eV, 0.45 at 2.3 eV, 3.1 at 4.2 eV and 2.8 at 7.4 eV. For light polarised across c, the ε₂ of the transitions between bands is already over 1 at 0.3 eV, the lowest energy that is looked at, so no onset is given. But it falls under 1 higher up. Counting only energies below 5 eV, it stays there longest from 1.22 eV, and that stretch ends at 3.72 eV. It stays under 1 from the plasmon up to 3.72 eV, which is a clear window of 0.16 eV.", "At 633 nm, by axis, ε is −12 + 1.0i across c and 5.1 + 0.23i along c. Depending on the polarisation, it reflects 96% across c and 15% along c, a contrast of 81 points.", "Between 0.5 and 5 eV, a small sphere of it in water absorbs with its most prominent peak at 2.85 eV, where its cross-section for each volume is 446 μm² per μm³ and ε is −3.6 + 0.45i for the polarisation that absorbs most. The sphere's plasmon needs ε₁ near −3.5 and a small ε₂.", "From 0.33 eV to 3.50 eV the crystal is hyperbolic: ε₁ is negative for one polarisation and positive for another, and in both larger in size than ε₂. The loss matters least at 1.96 eV, where ε is −12 + 1.0i across c and 5.1 + 0.23i along c. Its lower end is set by the positive ε₁, and just beyond it ε is 2.1 + 2.2i along c. Its upper end is set by the negative ε₁, and just beyond it ε is −0.34 + 0.37i across c.", "The remaining notes are on the crystal's structure and ground state.", "The crystal's relaxation began in space group P2_1/m with 6 atoms in the primitive cell, and ended within 0.03 Å of the higher symmetry of space group P4/nmm.", "The magnetic order is undecided, since the lowest states are too close to rank with confidence.", "The crystal comes out as a metal with its U, which suits insulators: a U favours moments, and an order of charges or orbitals that would open a gap can be missed."]}, "run_times": {"this_property": ["r²SCAN+U+rVV10 single point with independent-particle optics (12 atoms, 576 k-points, 288-point k-mesh for the optics, 139 bands, k·p interpolation between the k-points, spin-polarised): 2.5 min on 16 vCPUs (Intel Xeon)."]}}